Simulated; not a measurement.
{"formula": "BaUNpS6", "space_group": "P-31c", "property": "magnetic ground state among collinear orders", "method": {"name": "r²SCAN+rVV10", "program": "dft", "known_error": "On compounds of Ce, Yb and the actinides in our tests, it told rightly whether a magnet has a net moment or is an antiferromagnet in 29 of 41, and gave moments to 30 of 43 that have no magnetic order."}, "notes": ["The moments are spins alone, and a site's is that within a sphere whose radius is about 0.4 of its atom's shortest bond.", "The values with spin–orbit coupling rest on a further run, with no atom moved and the spins started along c. All the others leave it out. A small change in an actinide's spin doesn't show that the coupling matters little.", "A partly filled 5f shell has several states in r²SCAN, and a calculation can end in one that is up to 0.1 eV per atom above the lowest, with another gap and another ranking of the magnetic orders.", "The moments on neptunium are the spins alone, without the orbital moment, which opposes the spin and is usually as large or larger. The real moments on neptunium, and their order, may be quite different, or they may vanish.", "r²SCAN puts the filled 5f levels of neptunium too high and the empty ones too low, so the real gap may be much wider than r²SCAN's.", "The ground state's two gaps alone don't show whether spin–orbit coupling has inverted the bands.", "With spin–orbit coupling a gap in r²SCAN+rVV10 is usually too narrow, unless the bands are inverted, so it needn't be nearer the real one than the gap without."], "caution": "Some of these results are doubtful; see the notes after them.", "values": {"magnetic_order": "antiferromagnetic", "kind_of_order_is_decided_in_this_method": true, "net_moment_μB_per_formula_unit": 0.0, "site_moments_μB": {"U": [0.17, -0.17], "Np": [2.87, -2.87], "S": [0.04, -0.04]}, "with_spin_orbit": {"sizes_of_spin_moments_μB": {"U": 0.14, "Np": 2.69}}, "without_it_on_the_same_k_points": {"sizes_of_spin_moments_μB": {"U": 0.17, "Np": 2.87}}, "list_of_orders": [{"order": "parallel spins", "energy_meV_per_magnetic_atom": 0}, {"order": "the ground state's order (spins opposed in all of the Np–U pairs at 6.34 Å, none of the Np–Np pairs at 6.86 Å, none at 6.98 Å and all at 7.49 Å)", "energy_meV_per_magnetic_atom": 0.3}, {"order": "spins opposed in none of the Np–Np pairs at 6.86 Å, all at 6.98 Å and none at 7.49 Å (0.1 μB on U)", "energy_meV_per_magnetic_atom": 3.3}]}, "structure": {"cell": {"a": 6.942, "c": 12.665}, "sites": [["Ba", "2b", 0, 0, 0], ["U", "2c", "1/3", "2/3", 0.25], ["Np", "2d", "2/3", "1/3", 0.25], ["S", "12i", 0.013, 0.3891, 0.1346]], "relaxed_in": "r²SCAN+rVV10", "starting_structure": "a calculated one from the Alexandria database"}, "ground_state": {"method": "r²SCAN+rVV10", "program": "dft", "energy_above_hull_meV_per_atom": 120}, "notes_on_the_results": {"notes": ["By their coarse meshes of k-points, the list's energies can be several meV off.", "Spins are parallel out to 4.01 Å, and opposed in all of the Np–U pairs at 6.33 Å and in none of the Np–Np pairs at 6.94 Å. The spins form alternating (001) layers, 6.3 Å apart.", "This is the lowest state found from 27 collinear starts. The list's distances and energies, per U or Np atom, are from rougher runs with fewer k-points, on one structure close to the final one. With the full k-points, this state lies 11.4 meV per U or Np atom below parallel spins. The list leaves out further states, from +3.3 up.", "This order ends lower than in the list, after a relaxation that strains the crystal by up to 1.2%.", "The starting structure's symmetry leaves electrons in a partly filled degenerate level, so strains that split it were tried too, and led to this state. Parallel spins weren't found with the same distortion, so the small difference between the two may hold more than a coupling of the spins.", "Spin–orbit coupling, which the search of orders leaves out, splits an f shell's levels by itself, so the real crystal may gain nothing by distorting."]}}